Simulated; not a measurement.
{"formula": "KMn(CN)3", "space_group": "P2_1/c", "property": "Bader charges", "method": {"name": "r²SCAN, with Bader's analysis of the density", "program": "our DFT code", "known_error": "In our tests on over 100 crystals, our DFT code's and VASP's mean charges of an element differed by 0.01 e in the median, and by about 0.3 e at most, in perchlorates, where our DFT code's match a calculation with all the electrons."}, "notes": ["Sites are numbered by element in the order of the structure's list, and are given only where an element's atoms differ by 0.05 e or more.", "A Bader charge is not an oxidation state: in a salt it's usually smaller, and in an alloy it also counts how the atoms share the space.", "Our own script averages the atoms' charges, and gives any maximum of the density on a bond between two like atoms of a non-metal or metalloid to those atoms.", "The remaining notes are on the crystal's structure and ground state.", "r²SCAN can choose the wrong magnetic order, or give one to a crystal that really has none."], "caution": "The crystal's structure or ground state is in some doubt; see the notes after the results.", "structure": {"cell": {"a": 6.777, "b": 7.376, "c": 11.997, "beta": 123.34}, "sites": [["K", "4e", 0.2178, 0.0769, 0.7447], ["Mn", "2a", 0, 0, 0], ["Mn", "2d", 0.5, 0, 0.5], ["C", "4e", 0.2384, 0.1485, 0.4646], ["C", "4e", 0.3182, 0.7202, 0.9611], ["C", "4e", 0.3836, 0.0179, 0.3137], ["N", "4e", 0.0807, 0.2414, 0.4434], ["N", "4e", 0.205, 0.648, 0.4378], ["N", "4e", 0.3122, 0.032, 0.2002]], "relaxed_in": "r²SCAN", "starting_structure": "a measured one from the Crystallography Open Database"}, "values": {"mean_charges_e": {"K": 0.9, "Mn": 1.45, "C": 0.77, "N": -1.55}, "charges_of_unlike_sites_e": {"Mn1": 1.63, "Mn2": 1.26}, "mean_basin_volumes_Å3": {"K": 21.5, "Mn": 8.8, "C": 11.2, "N": 20.2}}, "ground_state": {"method": "r²SCAN", "program": "our DFT code", "energy_above_hull_meV_per_atom": 138, "magnetic_order": "ferrimagnetic", "kind_of_order_is_decided_in_this_method": false}, "notes_on_the_results": {"notes": ["The remaining notes are on the crystal's structure and ground state.", "The magnetic order is undecided, since the lowest states are too close to rank with confidence.", "Against the structure on which the magnetic orders were first compared, the lowest one's relaxation strains the crystal by up to 3.0% and shifts atoms by up to 0.08 Å.", "Calculated moments can open a gap as narrow as this crystal's in one that is really a metal, as r²SCAN's do in TaSe₂, though a real gap may also be wider."]}, "run_times": {"this_property": ["Our DFT code, r²SCAN single point with Bader charges (32 atoms, 90 k-points, spin-polarised): 84 s on 16 vCPUs (AMD EPYC)."]}}